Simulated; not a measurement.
{"formula": "ThRhSb", "space_group": "F-43m", "property": "refractive index and optical absorption", "method": {"name": "r²SCAN+rVV10 by independent particles, moved to HSE06's gap, without excitons, local fields, phonons or spin–orbit coupling", "program": "dft", "known_error": "In our tests on 54 crystals with direct gaps over 1.2 eV, it missed the refractive index measured below the gap by 3% on average, while Abbe numbers were about a quarter too high, and absorption near the edge was often only half the measured."}, "notes": ["The onsets share the error of HSE06's gap. In our tests on 13 compounds of Ru, Rh or Os without moments, to which it gave under 2.3 eV, HSE06's gap was always wider than the measured one, by 0.35 eV on average.", "The remaining notes are on the crystal's structure and ground state.", "Without spin–orbit coupling, a narrow gap in r²SCAN+rVV10 of a compound of Sb, Te, Hg or Tl can be too wide as well as too narrow."], "caution": "Some of these results are doubtful; see the notes after them.", "values": {"refractive_index_at_long_wavelengths": 4.05, "electronic_permittivity": 16.4, "refractive_index_at_589_nm": 5.83, "abbe_number": null, "onset_of_direct_absorption_at_1_per_μm_eV": 1.66, "onset_above_band_gap_eV": 0.47, "onset_of_direct_absorption_at_10_per_μm_eV": 1.77, "direct_absorption_at_589_nm_per_μm": 61, "efficiency_of_an_ideal_solar_cell_0.5_μm_thick_by_direct_absorption_percent": 19.1}, "structure": {"cell": {"a": 6.679}, "sites": [["Th", "4a", 0, 0, 0], ["Rh", "4c", 0.25, 0.25, 0.25], ["Sb", "4b", 0.5, 0.5, 0.5]], "relaxed_in": "r²SCAN+rVV10", "starting_structure": "a calculated one from the Materials Project"}, "ground_state": {"method": "r²SCAN+rVV10", "program": "dft", "energy_above_hull_meV_per_atom": 0, "magnetic_order": "none"}, "notes_on_the_results": {"notes": ["Every transition is moved up by 0.36 eV, which makes the least direct gap 1.66 eV, as in HSE06. The band gap in HSE06 is 1.19 eV, and without phonons nothing is absorbed between the two.", "The transition across r²SCAN+rVV10's least direct gap, at Γ, is allowed: its Kane energy 2|p|²/m is 3.89 eV, as a mean over polarisations. Several states lie at each end, and the Kane energy is summed over those at one end.", "Up to 9 eV, the mean ε₂, smoothed, has peaks of 32 at 2.2 eV, 19 at 3.9 eV and 18 at 4.9 eV.", "Light of 589 nm lies above the direct gap, so the index there is the real part of a complex one, which we haven't tested and which can change fast with the wavelength. The index doesn't rise from 656 nm to 486, where it is 5.92 and 2.77, so it has no Abbe number.", "Sunlight (AM1.5G) offers 40.7 mA/cm² above the band gap of 1.19 eV, of which a film 500 nm thick on a mirror, with no reflection at its front, absorbs 23.7 by direct transitions. With only the radiative loss of a perfect absorber with that gap, a film's efficiency would be 19.1%. With so indirect a gap a real film also absorbs with a phonon's help, as silicon does, and could be far more efficient."]}, "run_times": {"this_property": ["HSE06 single point with band energies (3 atoms, 6×6×6 k-mesh, bands at 3 k-points): 14 s on 16 vCPUs (AMD EPYC).", "r²SCAN+rVV10 single point with independent-particle optics, 2 runs (3 atoms, 432 k-points): 10 s (1 k-point for the optics, 23 empty bands) and 28 s (32 empty bands) on 4 vCPUs (AMD EPYC).", "Together these used 6.3 vCPU-minutes."]}}